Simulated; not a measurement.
{"formula": "Y4RuTe3", "space_group": "Cmmm", "property": "plasma frequency and Fermi velocity", "method": {"name": "r²SCAN+rVV10", "program": "The DFT code and BoltzTraP2 26.3.1", "known_error": "In our tests on 28 metals, its plasma frequencies missed the measured ones by 13% in the median and were mostly too high, most of all in the magnets Fe and FeSn, at 1.7 and 2.6 times the measured."}, "notes": ["BoltzTraP2 interpolated the bands from 1088 irreducible k-points. The sums over the Fermi surface are at 300 K, without spin–orbit coupling. The plasma frequency is Drude's, unscreened. All electrons are taken to have one mean free path λ, which isn't calculated. Correlations that make electrons heavier are left out."], "values": {"plasma_frequency_eV": 2.84, "rms_fermi_velocity_1e5_m_per_s": 3.77, "resistivity_times_mean_free_path_1e-16_ohm_m2": 24.7, "lowest_plasma_frequency_eV": 2.15, "highest_plasma_frequency_eV": 3.35, "resistivity_times_mean_free_path_along_best_axis_1e-16_ohm_m2": 19.1, "resistivity_times_mean_free_path_along_worst_axis_1e-16_ohm_m2": 38.6}, "structure": {"cell": {"a": 8.881, "b": 12.221, "c": 4.159}, "sites": [["Y", "4g", 0.2768, 0, 0], ["Y", "4j", 0, 0.2864, 0.5], ["Ru", "2c", 0.5, 0, 0.5], ["Te", "2d", 0, 0, 0.5], ["Te", "4e", 0.25, 0.25, 0]], "relaxed_in": "r²SCAN+rVV10", "starting_structure": "a calculated one from the Alexandria database"}, "ground_state": {"method": "r²SCAN+rVV10", "program": "dft", "energy_above_hull_meV_per_atom": 75, "magnetic_order": "none"}, "notes_on_the_results": {"notes": ["The plasma frequency is 3.35 eV along a, 2.91 along c and 2.15 along b, with a root mean square of 2.84. On their own k-mesh, these sums have 0.61 states per eV and atom at the Fermi level.", "The resistivity times λ is 19.1 × 10⁻¹⁶ Ω m² along a, 23.2 along c and 38.6 along b, with a harmonic mean of 24.7."]}, "run_times": {"this_property": ["r²SCAN+rVV10 single point with band energies, 7 runs (8 atoms, 224 k-points): from 7 s (bands at 65 k-points) to 25 s (bands at 1,088 k-points) on 16 vCPUs (AMD EPYC), summing to 1.7 min.", "BoltzTraP2, band interpolation and Boltzmann transport, 4 runs (8 atoms, 3 bands): from 2 s (65 irreducible k-points) to 6 s (1,088 irreducible k-points) on 4 vCPUs (AMD EPYC), summing to 15 s.", "Together these used 28 vCPU-minutes."]}}